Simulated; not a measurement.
{"formula": "YPd2", "space_group": "Cmcm", "property": "Bader charges", "method": {"name": "r²SCAN, with Bader's analysis of the density", "program": "our DFT code", "known_error": "In our tests on over 100 crystals, our DFT code's and VASP's mean charges of an element differed by 0.01 e in the median, and by about 0.3 e at most, in perchlorates, where our DFT code's match a calculation with all the electrons."}, "notes": ["Sites are numbered by element in the order of the structure's list, and are given only where an element's atoms differ by 0.05 e or more.", "A Bader charge is not an oxidation state: in a salt it's usually smaller, and in an alloy it also counts how the atoms share the space.", "Our own script averages the atoms' charges, and gives any maximum of the density on a bond between two like atoms of a non-metal or metalloid to those atoms.", "Electrons between the atoms, as in an electride, count as an atom's unless the density has a maximum there."], "structure": {"cell": {"a": 3.883, "b": 13.5, "c": 4.297}, "sites": [["Y", "4c", 0, 0.1033, 0.25], ["Pd", "4c", 0, 0.4205, 0.25], ["Pd", "4c", 0, 0.7554, 0.25]], "relaxed_in": "r²SCAN", "starting_structure": "a calculated one from the Alexandria database"}, "values": {"mean_charges_e": {"Y": 1.69, "Pd": -0.85}, "charges_of_unlike_sites_e": {"Pd1": -1.01, "Pd2": -0.69}, "mean_basin_volumes_Å3": {"Y": 14.2, "Pd": 21.1}}, "ground_state": {"method": "r²SCAN", "program": "our DFT code", "energy_above_hull_meV_per_atom": 68, "magnetic_order": "none"}, "run_times": {"this_property": ["Our DFT code, r²SCAN single point with Bader charges (6 atoms, 864 k-points): 35 s on 4 vCPUs (Intel Xeon)."]}}